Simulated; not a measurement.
{"formula": "Cu3Ag", "space_group": "Pm-3m", "property": "pair of antisites", "of": {"defect": "Ag and Cu on each other's sites", "charge": 0}, "method": {"name": "r²SCAN supercell, relaxed in a fixed cell", "program": "dft", "known_error": "It wasn't checked against measurement; in seven tests a larger cell changed it by up to 0.34 eV, and may change it by more where the two atoms aren't neighbours or leave their sites."}, "notes": ["Two nearby atoms of unlike elements, from among Ag and Cu, were exchanged in a supercell of 64 atoms that repeats every 10.5 Å, and all atoms were relaxed in the fixed cell."], "caution": "The crystal's structure or ground state is in some doubt; see the notes after the results.", "values": {"energy_to_exchange_two_nearby_atoms_eV": -0.05}, "structure": {"cell": {"a": 3.727}, "sites": [["Cu", "3c", 0, 0.5, 0.5], ["Ag", "1a", 0, 0, 0]], "relaxed_in": "r²SCAN", "starting_structure": "an ordered model of a disordered alloy, made by putting other elements into a structure from the Materials Project or the Crystallography Open Database and relaxing it with the learned potential PET-OMat"}, "ground_state": {"method": "r²SCAN", "program": "dft", "energy_above_hull_meV_per_atom": 101, "magnetic_order": "none"}, "notes_on_the_results": {"notes": ["The pair is Ag–Cu (2.64 Å), whose exchange takes −0.05 eV. Since that is below zero, the crystal is lower with some atoms exchanged than in this order.", "The mean distance to the atoms that were nearest to each site goes from 2.64 to 2.59 Å with Cu on Ag's site (11 Cu and 1 Ag) and from 2.64 to 2.68 Å with Ag on Cu's site (9 Cu and 3 Ag).", "A learned potential (PET-OMat) gave DFT its first guess, and found no other low minimum by pushing the atoms around this pair, leaving aside any in which it goes back.", "The remaining notes are on the crystal's structure and ground state.", "Another structure of this formula, one from OQMD in space group P4/nmm, lies 43 meV per atom below the crystal."]}, "run_times": {"this_property": ["The learned potential PET-OMat, relaxations of a supercell with an antisite pair (64 atoms, 1 defect position): 26 s on 16 vCPUs (AMD EPYC).", "r²SCAN relaxation in a fixed cell, 2 runs (64 atoms, 3×3×3 k-mesh): 64 s (3 steps) and 2.8 min (4 steps) on 16 vCPUs.", "r²SCAN single point, 3 runs (64 atoms): from 2.0 min (3×3×3 k-mesh, spin-polarised) to 5.2 min (6×6×6 k-mesh) on 16 vCPUs (AMD EPYC), summing to 9.6 min.", "r²SCAN single point, 2 runs (4 atoms): 6 s (432 k-points) and 23 s (3,456 k-points) on 4 vCPUs.", "Together these used 3.7 vCPU-hours.", "Its runs, timed or not, include those on the perfect crystal."]}}